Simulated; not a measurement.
{"material": "amorphous SiO₂/largely crystalline HfO₂ with an oxide layer of 50% Dy and 50% Po", "family": "dipole layers between amorphous silica and largely crystalline hafnia", "design": {"dopant": "Dy", "codopant": "Po", "share": 50}, "added_cations_1e14_per_cm2": {"Dy": 3.63, "Po": 3.63}, "method": "Learned potentials made this structure. NEP89 quenched the two films, and PET-MAD relaxed them, and then, with every mass set to 25 u, melted the middle of the stack at 5000 K, held it at 3200 K for 4.5 ps, cooled it to 1400 K in 9 ps and then to 100 K, and relaxed it. r²SCAN in our DFT code at 500 eV (PAW, Γ point, dipole correction) then relaxed it for up to 12 steps, towards 0.12 eV/Å. Atoms tagged 0 stayed where the potentials put them, and those tagged 2 moved as one body. The undoped stacks' and crystalline oxides' values were calculated beforehand in our DFT code, with the same PAW files. A threshold shift is the vacuum step of a blank, which is the same stack with a layer of HfO₂, less this stack's. The learned potential is poor for open 4f shells, so it melted Y in place of Dy, and only the DFT relaxation tells the two apart. There Dy is trivalent, with its 4f electrons held in the core, so their levels are left out of the gap.", "check_against_measurements": "This method missed its check: for six elements, differences between mean shifts were 0.32 V off, where 0.25 was allowed and predicting no change gives 0.44. That supports a large change's direction, and not its size. The other quantities are unchecked. Measured with Dy alone, in other stacks: about −0.25 V from a 1 nm cap, of which an unknown share reached the interface (Van Elshocht et al., Journal of Vacuum Science and Technology B 27, 209, 2009). No measured shift was compared for Po.", "limits": "There is no silicon channel, gate metal or fixed charge, and the layer was put at the interface by hand. The potentials have no explicit long-range electrostatics. PET-MAD's energies favour large dipoles more than r²SCAN's do, so it probably exaggerates differences between layers. The slab's free faces can set its gap. The melt's height is fixed by an assumed volume for each oxide, which the added thickness mostly repeats.", "note": "This is one small glass. Its step scatters from glass to glass by 0.6 to 1.2 V, depending on the layer, so only the mean of many is a prediction. A state's shares are as our DFT code divides it among the atoms, and another division would give other shares.", "caution": "Some of these results are doubtful; see the notes after them.", "zero_of_the_shifts": "The blank only adds HfO₂ to HfO₂, which should shift nothing, yet its vacuum step lies 0.26 ± 0.05 V from that of the stack with no layer, for an unknown cause. So the zero of these shifts is unsure by about that much, and those from the blank were mostly more negative than the measured ones.", "threshold_shift_of_all_cells_V": {"mean": -0.681, "standard_error": 0.073, "cells": 126, "mean_from_the_stack_with_no_layer": -0.402}, "r2SCAN": {"vacuum_step_hafnia_less_silica_eV": -0.214, "slab_gap_eV": 2.301, "highest_filled_state_shares": {"O": 0.94, "Si": 0.0, "Hf": 0.03, "Dy": 0.02, "Po": 0.01}, "lowest_empty_state_shares": {"O": 0.49, "Si": 0.0, "Hf": 0.03, "Dy": 0.01, "Po": 0.47}, "threshold_shift_V": -1.648, "largest_force_left_eV_per_angstrom": 0.094, "dopants": {"Dy": {"effective_coordination_number": 5.93, "oxygen_bond_angstrom": 2.272, "share_of_its_oxygens_on_Si": 0.1, "share_of_its_oxygens_on_Hf": 0.55}, "Po": {"effective_coordination_number": 3.12, "oxygen_bond_angstrom": 2.038, "share_of_its_oxygens_on_Si": 0.08, "share_of_its_oxygens_on_Hf": 0.38}}, "Si_O_Si_bridges": 47, "oxygens_on_one_Si": 2, "O_O_bonds": 0}, "structure_from_the_learned_potentials": {"cell_angstrom": [10.5, 10.5, 29.0], "elements": "O O O O Si O Si O O O O O Si O O Si Si Si O Si Si O O O Si O Si O O Si O O O Si O O O O O Si Si O O Si O O O O O Si Si O O O O O O Si Si O Si O O O Si Si O O Si O O Si O Hf Hf O O O O O O O O O O O O Hf O O Hf Hf O O O Hf Hf O O Hf O Hf Hf O Hf Hf Hf Hf O O Hf O Hf O O O O O O O O O O Hf O O O O Hf Hf Hf Hf O O O O Hf O Hf O O Hf O O O Dy O Dy Dy O O O O Dy Po O O O O O Po O O Po Po O", "tags": "0100111100100001010001101111000100100000111011001000101111110001101011012121122222111221122212221112111211211122221211112111212221121222222121111111111111111111111111", "positions_angstrom": [[7.958, 3.794, 7.4], [6.094, 8.498, 9.819], [5.118, 6.359, 5.1], [9.864, 5.05, 5.849], [2.884, 9.724, 9.289], [0.818, 2.811, 9.558], [3.397, 4.496, 10.733], [8.751, 0.614, 12.278], [9.252, 0.925, 7.552], [0.346, 1.408, 5.419], [4.887, 4.06, 11.342], [6.62, 9.999, 7.414], [1.799, 3.466, 8.363], [5.679, 4.941, 7.189], [5.818, 0.955, 5.241], [0.259, 7.645, 11.746], [1.825, 1.175, 6.096], [6.02, 8.516, 11.453], [1.164, 7.209, 6.307], [4.845, 2.131, 5.792], [5.746, 4.946, 5.556], [6.522, 3.61, 9.442], [6.798, 2.215, 11.624], [1.703, 10.051, 6.102], [0.933, 1.329, 10.227], [4.604, 7.998, 12.09], [8.109, 6.326, 11.473], [7.46, 4.827, 11.623], [5.318, 7.782, 7.43], [0.31, 5.913, 6.881], [3.46, 8.271, 5.755], [8.01, 4.522, 14.928], [8.858, 8.914, 8.581], [5.643, 9.071, 8.363], [2.804, 8.785, 10.585], [2.117, 8.838, 8.18], [7.311, 4.863, 5.092], [4.976, 3.59, 5.04], [1.847, 2.175, 7.384], [2.095, 8.552, 6.582], [9.41, 7.495, 9.129], [10.493, 9.118, 12.303], [6.364, 10.079, 11.846], [9.296, 1.217, 5.922], [5.226, 3.023, 14.777], [3.142, 3.895, 9.206], [4.357, 10.012, 8.681], [9.771, 6.56, 7.906], [8.27, 6.652, 9.906], [6.4, 3.652, 7.873], [5.002, 7.804, 5.83], [8.697, 2.614, 5.346], [0.183, 7.667, 10.126], [8.28, 0.032, 5.373], [10.32, 0.259, 9.729], [7.751, 0.535, 9.777], [3.504, 6.14, 10.56], [9.0, 0.021, 8.855], [7.444, 0.736, 11.356], [1.777, 7.159, 12.274], [6.719, 10.214, 5.777], [3.318, 1.574, 5.518], [5.481, 2.404, 7.302], [0.764, 1.218, 11.849], [10.276, 0.205, 12.706], [8.514, 4.124, 5.904], [2.334, 0.668, 9.727], [6.064, 8.851, 5.152], [6.424, 3.683, 11.02], [7.628, 7.744, 20.153], [1.253, 4.799, 7.614], [3.206, 7.47, 11.407], [6.291, 2.462, 22.136], [8.938, 9.409, 19.83], [7.756, 2.46, 23.529], [2.425, 7.86, 16.445], [0.098, 5.757, 14.928], [1.038, 5.963, 22.14], [1.038, 9.467, 22.136], [1.041, 2.466, 22.146], [9.014, 9.476, 21.939], [3.802, 7.716, 23.895], [5.005, 9.367, 18.361], [7.698, 9.113, 17.943], [9.63, 0.914, 16.832], [6.608, 4.208, 23.958], [3.765, 9.477, 21.94], [0.539, 0.953, 18.266], [2.314, 4.011, 15.591], [3.8, 4.214, 23.906], [5.178, 7.711, 22.43], [7.76, 5.96, 23.528], [9.931, 2.728, 18.501], [1.363, 7.715, 23.948], [9.016, 2.464, 21.947], [5.172, 0.713, 22.428], [8.778, 5.97, 19.819], [7.604, 0.534, 19.827], [10.243, 4.47, 20.34], [10.422, 0.716, 22.431], [4.889, 0.722, 20.351], [6.224, 7.73, 18.739], [3.628, 9.481, 19.874], [6.613, 7.711, 23.954], [3.438, 5.97, 19.842], [6.13, 0.659, 18.399], [7.761, 9.464, 23.525], [3.407, 2.269, 19.75], [10.082, 0.774, 20.25], [2.305, 0.508, 19.687], [2.51, 5.963, 23.525], [6.288, 9.462, 22.14], [2.509, 2.464, 23.534], [9.048, 4.215, 23.902], [7.67, 4.298, 20.119], [1.356, 0.713, 23.958], [4.409, 1.616, 18.129], [4.904, 4.231, 20.185], [4.781, 6.293, 18.36], [6.941, 2.578, 18.486], [9.047, 0.712, 23.904], [10.151, 7.607, 20.222], [1.961, 2.542, 18.155], [0.892, 4.196, 18.719], [6.605, 0.713, 23.954], [10.372, 9.502, 18.433], [3.798, 0.716, 23.902], [1.36, 4.217, 23.96], [10.425, 7.716, 22.426], [8.51, 2.44, 19.865], [8.718, 9.85, 16.292], [10.424, 4.212, 22.434], [4.296, 0.418, 15.067], [9.015, 5.966, 21.942], [9.052, 7.717, 23.896], [3.768, 5.96, 21.942], [2.509, 9.467, 23.524], [3.765, 2.468, 21.948], [5.172, 4.209, 22.434], [9.97, 5.751, 17.966], [6.289, 5.959, 22.143], [6.048, 4.391, 18.53], [4.942, 7.726, 20.379], [9.59, 6.549, 12.187], [2.148, 5.729, 18.192], [1.795, 4.896, 13.748], [7.337, 6.024, 18.228], [3.469, 2.31, 16.253], [3.609, 5.802, 16.406], [7.102, 7.458, 12.065], [4.555, 3.983, 17.302], [2.471, 7.845, 19.673], [6.806, 0.775, 16.5], [0.902, 7.607, 18.096], [6.182, 0.801, 14.57], [2.296, 4.107, 11.799], [7.539, 9.65, 14.692], [10.348, 8.586, 15.969], [5.828, 6.015, 15.813], [2.392, 4.124, 20.111], [1.649, 9.404, 15.255], [0.057, 0.292, 14.271], [3.794, 5.685, 14.086], [5.784, 4.892, 14.175], [8.89, 6.031, 15.869], [1.867, 0.304, 16.677]]}, "structure_after_r2SCAN": {"cell_angstrom": [10.5, 10.5, 29.0], "elements": "O O O O Si O Si O O O O O Si O O Si Si Si O Si Si O O O Si O Si O O Si O O O Si O O O O O Si Si O O Si O O O O O Si Si O O O O O O Si Si O Si O O O Si Si O O Si O O Si O Hf Hf O O O O O O O O O O O O Hf O O Hf Hf O O O Hf Hf O O Hf O Hf Hf O Hf Hf Hf Hf O O Hf O Hf O O O O O O O O O O Hf O O O O Hf Hf Hf Hf O O O O Hf O Hf O O Hf O O O Dy O Dy Dy O O O O Dy Po O O O O O Po O O Po Po O", "tags": "0100111100100001010001101111000100100000111011001000101111110001101011012121122222111221122212221112111211211122221211112111212221121222222121111111111111111111111111", "positions_angstrom": [[7.958, 3.794, 7.4], [6.102, 8.509, 9.815], [5.118, 6.359, 5.1], [9.864, 5.05, 5.849], [2.879, 9.739, 9.284], [0.788, 2.816, 9.534], [3.347, 4.554, 10.778], [8.725, 0.714, 12.235], [9.252, 0.925, 7.552], [0.346, 1.408, 5.419], [4.852, 4.135, 11.347], [6.62, 9.999, 7.414], [1.799, 3.466, 8.363], [5.679, 4.941, 7.189], [5.818, 0.955, 5.241], [0.212, 7.728, 11.765], [1.825, 1.175, 6.096], [6.011, 8.564, 11.447], [1.164, 7.209, 6.307], [4.845, 2.131, 5.792], [5.746, 4.946, 5.556], [6.5, 3.653, 9.444], [6.731, 2.252, 11.603], [1.703, 10.051, 6.102], [0.922, 1.333, 10.199], [4.598, 8.046, 12.079], [8.092, 6.357, 11.482], [7.42, 4.87, 11.637], [5.318, 7.782, 7.43], [0.31, 5.913, 6.881], [3.46, 8.271, 5.755], [7.927, 5.06, 15.023], [8.858, 8.914, 8.581], [5.643, 9.071, 8.363], [2.79, 8.838, 10.601], [2.117, 8.838, 8.18], [7.311, 4.863, 5.092], [4.976, 3.59, 5.04], [1.847, 2.175, 7.384], [2.095, 8.552, 6.582], [9.405, 7.497, 9.132], [10.42, 9.19, 12.338], [6.35, 10.119, 11.83], [9.296, 1.217, 5.922], [5.157, 3.486, 14.813], [3.103, 3.916, 9.255], [4.357, 10.012, 8.681], [9.771, 6.56, 7.906], [8.264, 6.658, 9.911], [6.4, 3.652, 7.873], [5.002, 7.804, 5.83], [8.697, 2.614, 5.346], [0.157, 7.718, 10.143], [8.28, 0.032, 5.373], [10.319, 0.25, 9.712], [7.738, 0.561, 9.763], [3.451, 6.197, 10.57], [8.987, 0.023, 8.856], [7.403, 0.786, 11.34], [1.732, 7.257, 12.278], [6.719, 10.214, 5.777], [3.318, 1.574, 5.518], [5.481, 2.404, 7.302], [0.767, 1.233, 11.811], [10.232, 0.299, 12.697], [8.514, 4.124, 5.904], [2.326, 0.693, 9.682], [6.064, 8.851, 5.152], [6.378, 3.735, 11.026], [7.509, 8.278, 20.225], [1.253, 4.799, 7.614], [3.178, 7.523, 11.436], [6.17, 3.007, 22.206], [8.819, 9.95, 19.906], [7.635, 3.005, 23.599], [2.374, 8.35, 16.567], [0.072, 6.223, 14.938], [0.917, 6.508, 22.209], [0.917, 10.012, 22.206], [0.92, 3.011, 22.216], [8.893, 10.021, 22.008], [3.681, 8.261, 23.965], [4.914, 9.917, 18.445], [7.596, 9.667, 18.049], [9.618, 1.433, 16.781], [6.487, 4.753, 24.028], [3.644, 10.022, 22.009], [0.444, 1.49, 18.315], [2.228, 4.439, 15.669], [3.679, 4.759, 23.976], [5.057, 8.256, 22.499], [7.639, 6.504, 23.598], [9.827, 3.247, 18.54], [1.242, 8.26, 24.018], [8.895, 3.008, 22.016], [5.051, 1.258, 22.498], [8.659, 6.509, 19.892], [7.51, 1.089, 19.93], [10.109, 4.983, 20.393], [10.301, 1.26, 22.501], [4.783, 1.26, 20.419], [6.11, 8.265, 18.805], [3.526, 10.011, 19.952], [6.492, 8.255, 24.024], [3.339, 6.497, 19.909], [6.043, 1.204, 18.515], [7.64, 10.009, 23.595], [3.298, 2.803, 19.833], [9.985, 1.316, 20.297], [2.207, 1.026, 19.733], [2.389, 6.508, 23.595], [6.166, 10.007, 22.209], [2.388, 3.009, 23.603], [8.927, 4.759, 23.972], [7.542, 4.855, 20.178], [1.235, 1.258, 24.027], [4.333, 2.175, 18.223], [4.783, 4.77, 20.231], [4.673, 6.814, 18.41], [6.859, 3.119, 18.568], [8.926, 1.257, 23.973], [10.041, 8.147, 20.262], [1.875, 3.065, 18.22], [0.795, 4.71, 18.79], [6.484, 1.258, 24.024], [10.215, 10.046, 18.453], [3.677, 1.26, 23.972], [1.239, 4.762, 24.03], [10.304, 8.26, 22.496], [8.426, 3.0, 19.94], [8.697, 10.328, 16.42], [10.303, 4.757, 22.504], [4.27, 0.819, 15.182], [8.894, 6.51, 22.012], [8.931, 8.262, 23.965], [3.647, 6.505, 22.012], [2.388, 10.012, 23.593], [3.644, 3.012, 22.017], [5.051, 4.754, 22.503], [9.881, 6.274, 18.01], [6.168, 6.503, 22.213], [5.953, 4.931, 18.592], [4.828, 8.252, 20.436], [9.566, 6.601, 12.191], [2.048, 6.239, 18.262], [1.693, 5.16, 13.787], [7.24, 6.571, 18.271], [3.436, 2.777, 16.331], [3.472, 6.27, 16.452], [7.098, 7.51, 12.063], [4.486, 4.5, 17.324], [2.367, 8.377, 19.735], [6.75, 1.322, 16.602], [0.803, 8.132, 18.203], [6.144, 1.214, 14.702], [2.263, 4.21, 11.874], [7.438, 10.063, 14.865], [10.31, 9.028, 16.074], [5.651, 6.552, 15.816], [2.27, 4.65, 20.192], [1.625, 9.85, 15.387], [-0.007, 0.506, 14.242], [3.653, 6.06, 14.057], [5.66, 5.372, 14.244], [8.899, 6.524, 15.906], [1.823, 0.789, 16.758]]}, "notes_on_the_results": {"known_limit": "Where our DFT code holds a lanthanide's 4f shell in the core, it uses pslibrary's PAW files with an added f projector. That projector was set by agreement with VASP, so a repeat in VASP isn't wholly independent. "}, "run_times": ["melt and quench of 2 cells with the learned potential PET-MAD, 64 runs (166 atoms): 2,064 to 7,037 s each on 4 vCPUs (AMD EPYC, Intel Xeon).", "r²SCAN relaxation in our DFT code, 128 runs (166 atoms): 518 to 2,985 s each on 16 vCPUs (AMD EPYC, Intel Xeon).", "HSE06 single point in our DFT code, 4 runs (166 atoms): 875 to 1,582 s each on 16 vCPUs (AMD EPYC, Intel Xeon)."]}